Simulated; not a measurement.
{"formula": "PbTcO3", "space_group": "Fd-3m", "property": "relaxed structure and formation energy", "method": {"name": "r²SCAN", "program": "dft", "known_error": "On oxides and halides in our tests, it missed measured formation enthalpies by 0.07 eV per atom and volumes by 1% on average. Its competing phases and elements may have used one too. Put on one zero, their energies agreed within 0.13 meV per atom in nine of ten, but about one magnetic run in fifty ended in another state."}, "notes": ["A learned potential took the relaxation's first steps, and DFT finished it. No distortion of lower symmetry was looked for, except any that an order of spins or orbitals brings, so the crystal may be unstable against one.", "The values with spin–orbit coupling rest on a further run, with no atom moved and the spins started along c. All the others leave it out. In our tests on four compounds of Pb, formation energies lay 0.12 eV per atom below measured enthalpies on average without the coupling, and 0.03 below with it.", "The hull is built from a list of measured and predicted phases of these elements, in the same method. Most of those were relaxed by a learned potential and then loosely by DFT, which in a few left the potential's cell as it was.", "In our tests the cohesive energies of 22 transition metals missed by 0.4 eV per atom on average, and a compound carries its elements' errors in proportion.", "Without spin–orbit coupling, which lowers free atoms of Tl, Pb, Bi and Po, the cohesive energy is too high.", "The density takes Tc's mass number as 98.", "The states at the Fermi level are averaged over about 0.1 eV.", "The formation energy is relative to fcc Pb, hcp Tc and O₂ molecules.", "A real form can lie above another if it is made at high pressure or temperature. DFT can also misrank two forms, as r²SCAN puts rutile above anatase, and hcp Co above bcc.", "Technetium has no stable isotope, so this crystal is radioactive.", "Without a U, r²SCAN can turn an insulating oxide or halide with moments into a metal.", "r²SCAN can give a metal moments that are too large, or that the real one lacks, and can choose the wrong order."], "values": {"formation_energy_eV_per_atom": -1.478, "energy_above_hull_meV_per_atom": 35, "cohesive_energy_eV_per_atom": 5.0, "band_gap_eV": 0.0, "states_at_fermi_level_per_eV_per_atom": 0.2, "unenhanced_sommerfeld_coefficient_mJ_per_K2_per_mol_of_atoms": 0.48, "density_g_per_cm3": 8.41, "volume_Å3_per_atom": 13.94, "magnetic_order": "ferromagnetic", "kind_of_order_is_decided_in_this_method": true, "net_moment_μB_per_formula_unit": 2.51, "formation_energy_with_spin_orbit_eV_per_atom": -1.43, "band_gap_with_spin_orbit_eV": 0.0, "states_at_fermi_level_with_spin_orbit_per_eV_per_atom": 0.22, "dimensions_of_bonding": 3, "is_polar": false, "nearest_neighbours_Å": {"Tc–O": 1.98, "Pb–O": 2.61}, "neighbours": {"Pb": "6 O at 2.61 Å", "Tc": "6 O at 1.98 Å [TcO₆ octahedron, angles 87 to 93°]", "O": "2 Tc at 1.98 Å (136° apart) and 2 Pb at 2.61 Å"}, "shortest_distances_of_other_pairs_Å": {"Pb–Pb": 3.67, "Pb–Tc": 3.67, "Tc–Tc": 3.67}, "lowest_mixture_of_other_formulas": [{"formula": "Pb4Tc4O13", "space_group": "F-43m", "share_of_atoms": 0.969, "formation_energy_eV_per_atom": -1.562, "structure_is_from": "our own calculations"}, {"formula": "Pb", "share_of_atoms": 0.015}, {"formula": "Tc", "share_of_atoms": 0.015}], "energy_above_that_mixture_meV_per_atom": 35}, "structure": {"origin_choice": 2, "cell": {"a": 10.37}, "sites": [["Pb", "16c", 0, 0, 0], ["Tc", "16d", 0.5, 0.5, 0.5], ["O", "48f", 0.4291, 0.125, 0.125]], "relaxed_in": "r²SCAN", "before_relaxation": {"source": "a calculated one from the Materials Project", "space_group": "Fd-3m", "origin_choice": 2, "cell": {"a": 10.461}, "sites": [["Pb", "16c", 0, 0, 0], ["Tc", "16d", 0.5, 0.5, 0.5], ["O", "48f", 0.4306, 0.125, 0.125]]}}, "notes_on_the_results": {"notes": ["Through its 6 O, Pb shares edges with 6 Tc, and corners with 6 Pb (Pb–O–Pb 89°). Through its 6 O, Tc shares edges with 6 Pb, and corners with 6 Tc (Tc–O–Tc 136°).", "Another structure of this formula, one from our own calculations in space group Imma, lies 23 meV per atom below the crystal. That structure has a formation energy of −1.502 eV per atom and 12.6 Å³ per atom, and is listed with 10 atoms in its primitive cell. On its own mesh of k-points, that structure's gap is 1.4 eV in r²SCAN (a full calculation may find another magnetic order, and a gap that differs by about 1 eV).", "The relaxed crystal is itself among the listed phases, one from the Materials Project, and the Materials Project or the COD lists a sample in its space group.", "Its electrons could fill whole bands, but these overlap the next by at least 0.98 eV."]}, "run_times": {"relaxation_and_ground_state": ["r²SCAN single point, 4 runs (20 atoms, 4×4×4 k-mesh): from 9 s (light settings) to 15 s (spin-polarised, light settings) on 4 vCPUs (AMD EPYC), summing to 45 s.", "r²SCAN single point, 2 runs (40 atoms, 32 k-points, spin-polarised, light settings): 13 to 17 s each on 16 vCPUs (AMD EPYC).", "r²SCAN relaxation, 2 runs (20 atoms, spin-polarised): 17 s (5×5×5 k-mesh, 6 steps) and 32 s (7×7×7 k-mesh, 2 steps) on 4 vCPUs.", "r²SCAN relaxation, 3 runs (spin-polarised): from 14 s (20 atoms, 432 k-points, 3 steps) to 86 s (40 atoms, 72 k-points, 6 steps) on 16 vCPUs (AMD EPYC), summing to 3.0 min.", "r²SCAN single point with band energies (20 atoms, 432 k-points, bands at 47 k-points, spin-polarised): 18 s on 16 vCPUs (AMD EPYC).", "r²SCAN single point with density of states (20 atoms, 4×4×4 k-mesh, 8×8×8 k-mesh for the density of states, spin-polarised): 12 s on 16 vCPUs (AMD EPYC).", "r²SCAN+SOC single point with density of states (20 atoms, 4×4×4 k-mesh, 8×8×8 k-mesh for the density of states): 2.6 min on 16 vCPUs (AMD EPYC).", "Together these used 1.9 vCPU-hours."]}}